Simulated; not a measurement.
{"formula": "YScRhIr", "space_group": "F-43m", "property": "Mössbauer parameters", "of": {"nucleus": "193Ir"}, "method": {"name": "r²SCAN", "program": "dft", "known_error": "In our tests its isomer shifts missed 7 measured ones by 0.12 mm/s on average, of a range of 2.5, but none was in an alloy."}, "notes": ["The parameters are for atoms at rest. They are calculated with harder PAW data than usual. Velocities are for the γ ray of 73 keV.", "The isomer shift is against Ir metal, from the density at the nucleus by a straight line that is fitted to the measured shifts of 7 sites. So few sites make the known error itself unsure, and five of them are complex ions, which we calculated in salts of our own choice.", "The values leave out spin–orbit coupling."], "values": {"sites": {"Ir": {"isomer_shift_mm_per_s": 1.64, "quadrupole_splitting_mm_per_s": 0}}}, "structure": {"cell": {"a": 6.635}, "sites": [["Y", "4a", 0, 0, 0], ["Sc", "4b", 0.5, 0.5, 0.5], ["Rh", "4c", 0.25, 0.25, 0.25], ["Ir", "4d", 0.75, 0.75, 0.75]], "relaxed_in": "r²SCAN", "starting_structure": "a calculated one from the Alexandria database"}, "ground_state": {"method": "r²SCAN", "program": "dft", "energy_above_hull_meV_per_atom": 49, "magnetic_order": "none"}, "notes_on_the_results": {"notes": ["By Löwdin's projections, Ir's d orbitals hold 8.14 electrons. These counts move charge from anions to cations, so they compare only between sites with like neighbours, and to about 0.03 electron."]}, "run_times": {"this_property": ["r²SCAN single point with electric field gradients, 2 runs (4 atoms, 800 eV cutoff): 30 s (5,488 k-points) and 88 s (24×24×24 k-mesh) on 4 vCPUs (AMD EPYC).", "r²SCAN single point (4 atoms, 14×14×14 k-mesh): 12 s on 4 vCPUs (AMD EPYC).", "Together these used 8.7 vCPU-minutes."]}}